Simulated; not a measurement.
{"formula": "Cs3Sn2Cl7", "space_group": "I4/mmm", "property": "refractive index and optical absorption", "method": {"name": "r²SCAN+rVV10 by independent particles, moved to HSE06's gap, without excitons, local fields, phonons or spin–orbit coupling", "program": "dft", "known_error": "In our tests on 54 crystals with direct gaps over 1.2 eV, it missed the refractive index measured below the gap by 3% on average, while Abbe numbers were about a quarter too high, and absorption near the edge was often only half the measured."}, "notes": ["The onsets share the error of HSE06's gap. In our tests on 31 oxides and halides of Zn, Cd, Ga, In, Ge, Sn or Sb, HSE06's gap was nearly always narrower than the measured one, by 0.55 eV on average.", "If this is a halide perovskite, its gap with the coupling is far too narrow: in our tests by 0.5 eV with germanium, and in static cubic cells by 1.1 to 2.1 with tin and 1.5 with lead.", "Coordinates of k are in the reciprocal axes of the conventional cell.", "The remaining notes are on the crystal's structure and ground state.", "The gap of a halide in r²SCAN+rVV10 is typically 25 to 35% too narrow, by our tests.", "With spin–orbit coupling a gap in r²SCAN+rVV10 is usually too narrow, so it needn't be nearer the real one than the gap without."], "caution": "Some of these results are doubtful; see the notes after them.", "values": {"refractive_index_at_long_wavelengths": 2.04, "electronic_permittivity": 4.16, "refractive_index_at_589_nm": 2.18, "refractive_index_at_589_nm_by_polarisation": {"across c": 2.25, "along c": 2.06}, "birefringence_at_long_wavelengths": 0.165, "birefringence_at_589_nm": 0.184, "abbe_number": null, "onset_of_direct_absorption_at_1_per_μm_eV": 1.74, "onset_above_band_gap_eV": 0.0, "onset_of_direct_absorption_at_10_per_μm_eV": 2.54, "direct_absorption_at_589_nm_per_μm": 6.1, "efficiency_of_an_ideal_solar_cell_0.5_μm_thick_by_direct_absorption_percent": 28.2}, "structure": {"cell": {"a": 5.513, "c": 28.03}, "sites": [["Cs", "2a", 0, 0, 0], ["Cs", "4e", 0, 0, 0.1806], ["Sn", "4e", 0, 0, 0.4], ["Cl", "2b", 0, 0, 0.5], ["Cl", "4e", 0, 0, 0.3014], ["Cl", "8g", 0, 0.5, 0.0959]], "relaxed_in": "r²SCAN+rVV10", "starting_structure": "a calculated one from the Alexandria database"}, "ground_state": {"method": "r²SCAN+rVV10", "program": "dft", "energy_above_hull_meV_per_atom": 26, "magnetic_order": "none"}, "notes_on_the_results": {"notes": ["Every transition is moved up by 0.38 eV, which makes the least direct gap 1.74 eV, as in HSE06. That is also its band gap.", "The transition across r²SCAN+rVV10's least direct gap, at the zone-boundary point k = (0.5, 0.5, 0), is allowed: its Kane energy 2|p|²/m is 3.27 eV, as a mean over polarisations (4.9 across c and 0.00 along c). Another strong transition lies only 0.05 eV higher, and isn't counted.", "Some polarisation reaches 1 per μm at 1.74 eV, and at 2.42 eV all of them do, a spread of 0.68 eV. By axis, it is first reached at 1.74 eV across c and 2.42 eV along c.", "Up to 9 eV, the mean ε₂, smoothed by 0.1 eV, has peaks of 2.9 at 3.5 eV, 2.8 at 4.3 eV, 2.8 at 6.3 eV and 2.6 at 8.1 eV.", "Light of 589 nm lies above the direct gap, so the index there is the real part of a complex one, which we haven't tested and which can change fast with the wavelength. The mean index rises by 0.1114 from 656 to 486 nm, for an Abbe number of 10.6, which doesn't count, since the crystal absorbs at or near those wavelengths.", "Sunlight (AM1.5G) offers 21.4 mA/cm² above the band gap of 1.74 eV, of which a film 500 nm thick on a mirror, with no reflection at its front, absorbs 21.3. With only the radiative loss of a perfect absorber with that gap, a film's efficiency would be 28.2%.", "Spin–orbit coupling, which is left out, narrows the least direct gap by 0.22 eV, and may move the onsets by as much. The absorption at 589 nm could then be much stronger."]}, "run_times": {"this_property": ["HSE06 single point with band energies (12 atoms, 49 k-points, bands at 2 k-points): 16 s on 16 vCPUs (AMD EPYC).", "r²SCAN+rVV10 single point with independent-particle optics (12 atoms, 49 k-points, 125 bands, k·p interpolation between the k-points): 45 s on 4 vCPUs (Intel Xeon).", "r²SCAN+rVV10 single point with independent-particle optics (12 atoms, 49 k-points, 1 k-point for the optics, 21 empty bands): 25 s on 4 vCPUs (Intel Xeon).", "Together these used 8.9 vCPU-minutes."]}}